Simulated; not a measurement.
{"formula": "KBaBP2O8", "space_group": "Cc", "property": "electric field gradients and quadrupole couplings", "method": {"name": "r²SCAN", "program": "dft", "known_error": "In our tests on 74 crystals, 83 quadrupole couplings of various elements lay typically 10% from the measured ones, and within 25% four times in five, though small ones can be far off."}, "notes": ["The gradients are for atoms at rest. Vzz is the tensor's principal value of largest size. A coupling is the size of eQVzz/h, for the isotope's tabulated quadrupole moment Q (Stone, IAEA, INDC(NDS)-0833, 2021). A site's number counts its element's sites in the structure's order.", "The remaining notes are on the crystal's structure and ground state.", "The gap in r²SCAN is typically 20 to 30% too narrow, by our tests."], "caution": "Some of these results are doubtful; see the notes after them.", "values": {"sites": {"K": {"Vzz_1e21_V_per_m2": 1.87, "asymmetry": 0.62, "isotope": "39K", "quadrupole_coupling_size_MHz": 2.72, "highest_NQR_line_MHz": 1.45}, "Ba": {"Vzz_1e21_V_per_m2": 10.8, "asymmetry": 0.89, "isotope": "137Ba", "quadrupole_coupling_size_MHz": 61.5, "highest_NQR_line_MHz": 34.6}, "B": {"Vzz_1e21_V_per_m2": -0.092, "asymmetry": 0.95, "Vzz_axis": "at 22° to its shortest bond (to O)", "isotope": "11B", "quadrupole_coupling_size_MHz": 0.09, "highest_NQR_line_MHz": 0.051}, "P1": {"Vzz_1e21_V_per_m2": -4.12, "asymmetry": 0.64}, "P2": {"Vzz_1e21_V_per_m2": -4.3, "asymmetry": 0.76}, "O1": {"Vzz_1e21_V_per_m2": 11.4, "asymmetry": 0.42, "isotope": "17O", "quadrupole_coupling_size_MHz": 7.08, "highest_NQR_line_MHz": 2.06}, "O2": {"Vzz_1e21_V_per_m2": 7.58, "asymmetry": 0.21, "isotope": "17O", "quadrupole_coupling_size_MHz": 4.7, "highest_NQR_line_MHz": 1.4}, "O3": {"Vzz_1e21_V_per_m2": 7.86, "asymmetry": 0.17, "isotope": "17O", "quadrupole_coupling_size_MHz": 4.86, "highest_NQR_line_MHz": 1.45}, "O4": {"Vzz_1e21_V_per_m2": 11.6, "asymmetry": 0.48, "isotope": "17O", "quadrupole_coupling_size_MHz": 7.2, "highest_NQR_line_MHz": 2.07}, "O5": {"Vzz_1e21_V_per_m2": 7.9, "asymmetry": 0.25, "isotope": "17O", "quadrupole_coupling_size_MHz": 4.89, "highest_NQR_line_MHz": 1.45}, "O6": {"Vzz_1e21_V_per_m2": 11.5, "asymmetry": 0.47, "isotope": "17O", "quadrupole_coupling_size_MHz": 7.13, "highest_NQR_line_MHz": 2.06}, "O7": {"Vzz_1e21_V_per_m2": 7.67, "asymmetry": 0.23, "isotope": "17O", "quadrupole_coupling_size_MHz": 4.75, "highest_NQR_line_MHz": 1.41}, "O8": {"Vzz_1e21_V_per_m2": 11.4, "asymmetry": 0.45, "isotope": "17O", "quadrupole_coupling_size_MHz": 7.06, "highest_NQR_line_MHz": 2.04}}}, "structure": {"cell": {"a": 10.176, "b": 10.166, "c": 8.723, "beta": 124.07}, "sites": [["K", "4a", 0, 0.0733, 0], ["Ba", "4a", 0.1139, 0.3105, 0.4979], ["B", "4a", 0.4274, 0.1347, 0.2452], ["P", "4a", 0.2492, 0.3273, 0.9907], ["P", "4a", 0.3549, 0.0711, 0.4993], ["O", "4a", 0.0708, 0.2856, 0.8494], ["O", "4a", 0.1784, 0.0617, 0.4087], ["O", "4a", 0.2659, 0.4653, 0.0623], ["O", "4a", 0.2946, 0.2252, 0.1486], ["O", "4a", 0.3382, 0.3037, 0.9003], ["O", "4a", 0.4003, 0.0469, 0.3561], ["O", "4a", 0.4237, 0.1979, 0.6072], ["O", "4a", 0.4491, 0.0511, 0.1248]], "relaxed_in": "r²SCAN", "starting_structure": "a calculated one from the Materials Project"}, "ground_state": {"method": "r²SCAN", "program": "dft", "energy_above_hull_meV_per_atom": 0, "magnetic_order": "none"}, "notes_on_the_results": {"notes": ["By Löwdin's projections, B's p orbital along the axis of Vzz holds 0.59 electrons, and the two across it 0.59 each on average. These counts move charge from anions to cations, so they compare only between sites with like neighbours, and to about 0.03 electron. In our tests an imbalance of under 0.2 electron followed the gradient poorly.", "Where the asymmetry is near 1, Vzz's sign and axis say little."]}, "run_times": {"this_property": ["r²SCAN single point with electric field gradients (26 atoms, 120 k-points): 29 s on 16 vCPUs (Intel Xeon).", "r²SCAN single point (26 atoms, 120 k-points): 29 s on 16 vCPUs (Intel Xeon).", "Together these used 15 vCPU-minutes."]}}